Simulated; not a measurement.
{"formula": "CeSnOS2", "space_group": "P4/nmm", "property": "Mössbauer parameters", "of": {"nucleus": "119Sn"}, "method": {"name": "r²SCAN", "program": "dft", "known_error": "These runs use the DFT code's usual PAW data, as the ground state did."}, "notes": ["The parameters are for atoms at rest. Velocities are for the γ ray of 23.87 keV. The splitting has the sign of eQVzz, for the excited level's tabulated quadrupole moment Q of −132 mb (Stone, IAEA, INDC(NDS)-0833, 2021).", "The hyperfine field rests on the calculated magnetic order, leaves out its orbital and dipolar parts, and isn't given as a value. At Sb in Pd₂MnSb it was 15% too large (Phys. Rev. C 13, OSTI 7362589).", "The isomer shift is against CaSnO₃ or SnO₂, from the density at the nucleus by a straight line that is fitted to the measured shifts of 27 sites. How well it ranks similar crystals hasn't been tested.", "Spin–orbit coupling is left out, which can move the gradients at and beside Ce and Sn. In our tests it moved some heavy elements' by next to nothing, and Bi's in Bi₂Se₃ by over half.", "The gradients are those of the magnetic state, whose order, uneven filling of the orbitals or slight distortion can give a site a gradient or an asymmetry that the structure's symmetry forbids.", "The remaining notes are on the crystal's structure and ground state.", "r²SCAN leaves the 4f electron of trivalent Ce at the Fermi level, which can make an insulator a metal. A partly filled 4f shell has several states in r²SCAN, and a calculation can end in one that is up to 0.1 eV per atom above the lowest.", "r²SCAN can give a metal moments that are too large, or that the real one lacks, and can choose the wrong order."], "caution": "The crystal's structure or ground state is in some doubt; see the notes after the results.", "structure": {"origin_choice": 2, "cell": {"a": 3.895, "c": 13.598}, "sites": [["Ce", "2c", 0.25, 0.25, 0.0945], ["Sn", "2c", 0.25, 0.25, 0.623], ["O", "2a", 0.75, 0.25, 0], ["S", "2c", 0.25, 0.25, 0.3894], ["S", "2c", 0.25, 0.25, 0.8101]], "relaxed_in": "r²SCAN", "starting_structure": "a calculated one, made by putting other elements into a structure from the Materials Project or the Crystallography Open Database and relaxing it with the learned potential PET-OMat"}, "values": {"sites": {"Sn": {"isomer_shift_mm_per_s": 2.98, "quadrupole_splitting_mm_per_s": 0.54, "Vzz_1e21_V_per_m2": -6.54, "asymmetry": 0.0, "Vzz_axis": "along c (towards a neighbouring S)", "contact_hyperfine_field_T": null}}}, "ground_state": {"method": "r²SCAN", "program": "dft", "energy_above_hull_meV_per_atom": 10, "magnetic_order": "ferromagnetic", "kind_of_order_is_decided_in_this_method": false}, "notes_on_the_results": {"notes": ["At Sn the calculation gives a contact hyperfine field of +3.9 T, counted as positive along the crystal's net spin moment.", "The remaining notes are on the crystal's structure and ground state.", "The magnetic order is undecided, since the lowest states are too close to rank with confidence."]}, "run_times": {"this_property": ["r²SCAN single point with electric field gradients (10 atoms, 2,040 k-points, spin-polarised): 89 s on 16 vCPUs (Intel Xeon).", "r²SCAN single point with electric field gradients on a coarser k-mesh as a check, 3 runs (10 atoms, 864 k-points, spin-polarised): 3.0 to 6.6 min each on 4 vCPUs (Intel Xeon), summing to 15 min.", "r²SCAN search for the lowest filling of the orbitals with electric field gradients on a coarser k-mesh as a check (10 atoms, 864 k-points, spin-polarised): 23 min on 4 vCPUs (Intel Xeon).", "Together these used 2.9 vCPU-hours."]}}